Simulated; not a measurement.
{"formula": "KUO3I", "space_group": "P2_1/m", "property": "effective masses", "method": {"name": "r²SCAN without spin–orbit coupling or phonons, as the bare bands' conductivity masses, averaged over each edge's carriers at 300 K", "program": "The DFT code and BoltzTraP2 26.3.1"}, "notes": ["A carrier's mass is the harmonic mean over directions.", "The distance to the next band is the least at one k-point, among the states within 0.1 eV of the edge.", "A density-of-states mass gives the effective density of states at 300 K, and can lie under the conductivity mass where a band isn't parabolic.", "Values are capped at 50 mₑ. A heavier mass is only rough, and the interpolation's noise can make it far too light.", "In reality an actinide's 5f bands are much changed by spin–orbit coupling and by correlation, which are left out, so the figures for any edge that is made of them are only a rough guide.", "Coordinates of k are in the reciprocal axes of the conventional cell.", "The remaining notes are on the crystal's structure and ground state.", "Where empty 5f levels set the gap, that in r²SCAN can be far narrower than a hybrid functional's, and we haven't tested it against measurement.", "With spin–orbit coupling a gap in r²SCAN is usually too narrow, so it needn't be nearer the real one than the gap without."], "caution": "Some of these results are doubtful; see the notes after them.", "values": {"electron_mass_mₑ": 24, "electron_masses_by_direction_mₑ": {"along b": 8.1, "at 20° from the normal to the ab plane": "over 50", "at 20° from a": "over 50"}, "electron_density_of_states_mass_mₑ": 20, "effective_density_of_conduction_states_at_300_K_per_cm3": 2.2e+21, "conduction_bottom_at": "zone-boundary point k = (0.5, 0, −0.5)", "distance_to_the_next_conduction_band_eV": 0.0, "hole_mass_mₑ": 1.6, "hole_masses_by_direction_mₑ": {"along b": 1.0, "at 24° from the normal to the bc plane": 1.5, "at 9° from [10−1]": 4.3}, "hole_density_of_states_mass_mₑ": 2.8, "effective_density_of_valence_states_at_300_K_per_cm3": 1.1e+20, "valence_top_at": "Γ", "distance_to_the_next_valence_band_eV": 0.0}, "structure": {"cell": {"a": 7.02, "b": 4.2, "c": 9.472, "beta": 99.76}, "sites": [["K", "2e", 0.1164, 0.25, 0.2043], ["U", "2e", 0.4056, 0.25, 0.844], ["O", "2e", 0.1608, 0.25, 0.8881], ["O", "2e", 0.5408, 0.25, 0.0789], ["O", "2e", 0.6438, 0.25, 0.7929], ["I", "2e", 0.741, 0.25, 0.4172]], "relaxed_in": "r²SCAN", "starting_structure": "a calculated one, made by putting other elements into a structure from the Materials Project or the Crystallography Open Database and relaxing it with the learned potential PET-OMat"}, "ground_state": {"method": "r²SCAN", "program": "dft", "energy_above_hull_meV_per_atom": 0, "magnetic_order": "none"}, "notes_on_the_results": {"notes": ["The conduction band comes within 0.02 eV of its bottom at Γ too.", "Electrons, whose edge lies at the zone-boundary point k = (0.5, 0, −0.5): 8.14 mₑ along b, 410 at 20° from the normal to the ab plane and 2300 at 20° from a, with a harmonic mean of 23.8. Their band comes within 0.02 eV of that edge at Γ, where the gap counts as direct. Their density-of-states mass, with all bands and valleys, is 19.9 mₑ. At the edge's own wavevector, the next band lies 0.08 eV higher. Among the states within 0.1 eV of the edge, that vertical distance falls to zero."], "on_the_method": {"known_error": "We have no test on bands as narrow as its electrons', whose masses depend strongly on the functional, and whose real carriers often hop as small polarons."}}, "run_times": {"this_property": ["r²SCAN single point with band energies, 6 runs (12 atoms, 36 k-points): from 5 s (bands at 63 k-points) to 20 s (bands at 320 k-points) on 16 vCPUs, summing to 67 s.", "r²SCAN single point with band energies (12 atoms, 36 k-points, bands at 1 k-point): 16 s on 4 vCPUs (Intel Xeon).", "BoltzTraP2, band interpolation and Boltzmann transport (12 atoms, 8 bands, 592 irreducible k-points): 27 s on 4 vCPUs (Intel Xeon).", "Together these used 21 vCPU-minutes."]}}